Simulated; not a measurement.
{"formula": "RbCu2ThCl8", "space_group": "P-1", "property": "magnetic ordering temperature, exchange couplings and magnons", "method": {"name": "r²SCAN+U+rVV10 (U = 3 eV on Cu) fit to collinear orders' energies, with a classical Monte Carlo", "program": "The DFT code and UppASD 6.0.2", "known_error": "Our tests had too few crystals with such spins to give its error."}, "notes": ["These values belong to the calculated collinear order, which may well not be the real one, and another order would have others.", "The couplings are from the energies of collinear orders, with the relaxed crystal held. 16 runs were made, in cells of up to 24 atoms. The k-meshes have 36 to 72 points.", "Without a U, this fit gave KCuF₃ five times its measured temperature, so with spins on Cu its temperatures may be far too high.", "The model leaves out anisotropy, which can hold a collinear order against a small gain.", "The Curie–Weiss temperature is much rougher than an ordering temperature, and can have the wrong sign where couplings compete.", "A coupling's neighbours are the number of such pairs that an atom of its first site has, on average.", "With the same couplings, quantum spins S would have mean-field and Curie–Weiss temperatures (S + 1)/S times as large as these classical ones.", "With a U the couplings and magnons may still be too strong. Classical spins order too low, which can hide that in the temperature.", "The values leave out spin–orbit coupling.", "The remaining notes are on the crystal's structure and ground state.", "In our tests on five chlorides and bromides, the gap in r²SCAN with a U was up to 1.5 eV too narrow.", "r²SCAN+U+rVV10 can choose the wrong magnetic order, or give one to a crystal that really has none."], "caution": "Some of these results are doubtful; see the notes after them.", "values": {"neel_temperature_K": null, "mean_field_temperature_K": null, "curie_weiss_temperature_K": 259, "model_keeps_the_order": false, "magnon_bandwidth_meV": null, "mean_spins_with_what_they_induce_μB": {"Cu": 0.5}, "chief_couplings": [{"pair": "Cu–Cu", "distance_Å": 3.11, "neighbours": 1, "spins": "parallel", "J_meV": 67.9}, {"pair": "Cu–Cu", "distance_Å": 6.08, "neighbours": 1, "spins": "parallel", "J_meV": -0.6}, {"pair": "Cu–Cu", "distance_Å": 6.78, "neighbours": 1, "spins": "opposed", "J_meV": -0.4}]}, "structure": {"cell": {"a": 6.919, "b": 6.506, "c": 8.965, "alpha": 58.95, "beta": 82.85, "gamma": 72.14}, "sites": [["Rb", "1a", 0, 0, 0], ["Cu", "2i", 0.4452, 0.0751, 0.1425], ["Th", "1b", 0, 0, 0.5], ["Cl", "2i", 0.2023, 0.6672, 0.4109], ["Cl", "2i", 0.1611, 0.3198, 0.2055], ["Cl", "2i", 0.3732, 0.279, 0.8515], ["Cl", "2i", 0.3148, 0.8978, 0.7022]], "relaxed_in": "r²SCAN+U+rVV10 (U = 3 eV on Cu)", "starting_structure": "a calculated one from the Alexandria database"}, "ground_state": {"method": "r²SCAN+U+rVV10", "program": "dft", "energy_above_hull_meV_per_atom": 105, "magnetic_order": "antiferromagnetic"}, "notes_on_the_results": {"notes": ["They are fitted to E = −Σ J e·e over pairs of unit vectors, so a positive J favours parallel spins. There are 7 couplings, out to 6.9 Å, which take in those of longer bonds. Of the couplings, 4 are too small to tell from none, and taken as none. The fit misses the energies by 0.31 meV per spin, where those energies span 69 meV per spin.", "All of one atom's couplings add up to: Cu +67.7 meV. In such a sum each counts as positive where it favours this order. In the model, parallel spins lie 0.40 meV per spin above this order, with the structure held.", "Cooled in UppASD, the model ends in a spiral or canted state, 0.62 meV per spin below this order. That gain is 1.8% of the cooled state's energy. In that state the Cu–Cu pairs at 6.08 Å that are parallel in this order have a mean cosine of −1.00.", "In a classical Monte Carlo (UppASD) it is disordered even at a twenty-fifth of the 267 K of mean field, so no ordering temperature or magnons are given. Its couplings of over a twentieth of the strongest join the spins only into small groups.", "The remaining notes are on the crystal's structure and ground state.", "The crystal's relaxation moved far from the starting structure.", "The crystal's strongest bonds, judged by their lengths, formed layers before its relaxation, and now form a three-dimensional network."]}, "run_times": {"this_property": ["r²SCAN+U+rVV10 single point, 16 runs (spin-polarised): from 15 s (12 atoms, 72 k-points) to 50 s (24 atoms, 36 k-points) on 16 vCPUs, summing to 8.1 min.", "UppASD, classical Heisenberg Monte Carlo temperature scan with the model's ground state (4 spins and 6 couplings per cell, supercells of some thousands of spins): 19 s on 16 vCPUs (Intel Xeon).", "Together these used 2.3 vCPU-hours."]}}